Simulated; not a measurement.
{"property": "XPS core-level shifts at a defect", "host": "zinc-blende CdTe", "formula": "CdTe", "space_group": "F-43m", "defect": "Cl on a site of Te next to In on a site of Cd", "symbol": "Cl_Te–In_Cd(0)", "charge": 0, "series": ["Core-level shifts of Cl in zinc-blende CdTe", "Core-level shifts of In in zinc-blende CdTe", "Core-level shifts of the host's atoms around a guest on a site of Te next to In on a site of Cd in zinc-blende CdTe"], "method": "Every value is calculated by DFT, and not measured, in the plane-wave PAW program VASP 6.6.1. The cell has 216 sites, on a lattice from r²SCAN in our DFT code, with one mean-value k-point, a cutoff of 320 eV and the PAW files Cd, Cl_GW, In_d and Te_GW. The start is the lowest state of this charge in an earlier search of many sites, shapes and spins, in r²SCAN and HSE06. Its relaxation is in the meta-GGA r²SCAN, as a closed shell. That state's bonds, charges and core levels are used to choose at most three atoms, within 5.5 Å of the defect. On that structure, r²SCAN, the screened hybrid HSE06 and the GGA PBEsol give each one's binding energy as the difference of two total energies (ΔSCF), without and with a whole core hole. Its electron leaves the cell, the valence electrons relax, and the atoms and the other core electrons are held. The hole has no spin, and there is no spin–orbit coupling. Such an energy holds a constant of the PAW file, so only its shift is given, from a reference in the same supercell. Our own code aligns each cell with the perfect one by its far atoms' core levels, and takes out the potential of a charged defect's images, as Kumagai and Oba's point charges (Phys. Rev. B 89, 195205) in the crystal's calculated static permittivity. Bader charges are from critic2, with the smooth valence density summed in the whole density's basins, so they can differ from all-electron ones. The warm-ups start from neutral atoms' density, which in a charged cell draws a harmless warning from VASP's mixer (BRMIX).", "definitions": "A positive shift is to a higher binding energy. It's that between two peaks of one sample, with one Fermi level, in the limit of few defects. A defect that moves the Fermi level also moves all the peaks together, which isn't counted. A charged defect's own potential is counted, with no screening by free carriers or by a nearby defect of the other sign. The initial-state part is from the Kohn–Sham core level in the ground state, and the screening part is the rest, which is negative where the electrons screen the hole better than at the reference. The final state is the one that an SCF with a closed shell reached, and there are no satellites, widths or intensities. Few atoms lie beside a dilute defect, so a shift doesn't show that its peak could be seen. A small v is a vacancy.", "lab_check": "This method missed its lab check, whose mark was a mean miss of 25%. On 36 shifts of a host's atom with one or two known bonds changed, r²SCAN's mean miss was 0.63 eV, or 56% of the measured shifts' mean size (59% in HSE06 and 52% in PBEsol). Of the 34 that were measured at 0.3 eV or more, it gave 33 the right sign and 1 almost no shift, but it gave the smaller shift of Si–H in silicon the wrong sign. All are lines of O, C, Si, Ge or As, so no metal's line was checked, and none was measured at a lone defect in a bulk crystal. They are of the same bond at a surface, at an interface or in a film, where its strain, screening and charge differ. Our shift was too large in 13 of the 14 where our defect was charged (mostly O–H), and too small in 15 of the 22 where it was neutral. On 6 shifts between two forms of a guest, mostly in heavily doped or implanted samples, r²SCAN's mean miss was 2.55 eV (89%), with every sign right. Most of that miss is from two shifts in SiO₂ between forms of opposite charge, which it made about 2.5 times too large.", "known_error": "In our tests in r²SCAN, a cell about twice as large moved 35 shifts at 16 charged defects by a mean 0.02 eV (1.5% of their mean size) and at most 0.08, and 12 shifts at 6 neutral ones by a mean 0.04 eV (6%) and at most 0.15, at a deep defect in silicon. A cutoff of 600 eV with harder PAW files for the light elements moved 20 shifts by a mean 0.01 eV (0.7%). Like atoms' core levels in the perfect cells differ by up to 0.04 eV, and mostly by under 0.01, so a shift of under 0.1 eV means little. Searching 61 defects again, with three times the random moves, found a lower state at 7 of their 183 stable charges (4%).", "lines": [{"line": "Cl 2p", "atom": "Cl1", "which": "the defect's own Cl", "neighbours_in_r²SCAN": "3 Cd at 2.75 to 2.76 Å and 1 In at 3.31 Å", "Bader_charge_in_r²SCAN_e": -0.7, "against": "the line of Cl_Te(+1) in the same crystal", "shift_eV": {"r²SCAN": -0.56, "HSE06": -0.56, "PBEsol": -0.44}, "agreement_between_methods": "The three methods agree on the sign. They span 0.12 eV, or 23% of their mean size.", "parts_in_r²SCAN_eV": {"initial_state": -0.55, "screening": -0.01}, "alignment_and_images_included_in_r²SCAN_eV": -0.16, "reference_sites_in_r²SCAN": [{"neighbours": "4 Cd at 2.91 to 2.95 Å", "Bader_charge_e": -0.7}]}, {"line": "In 3d", "atom": "In2", "which": "the defect's own In", "neighbours_in_r²SCAN": "3 Te at 3.10 Å and 1 Cl at 3.31 Å", "Bader_charge_in_r²SCAN_e": 0.49, "against": "the line of In_Cd(+1) in the same crystal", "shift_eV": {"r²SCAN": -1.33, "HSE06": -1.33, "PBEsol": -1.19}, "agreement_between_methods": "The three methods agree on the sign. They span 0.14 eV, or 11% of their mean size.", "parts_in_r²SCAN_eV": {"initial_state": -1.62, "screening": 0.29}, "alignment_and_images_included_in_r²SCAN_eV": -0.21, "reference_sites_in_r²SCAN": [{"neighbours": "4 Te at 2.83 Å", "Bader_charge_e": 0.83}]}, {"line": "Cd 3d", "atom": "Cd3", "which": "the Cd whose bonds the defect changes most, or one of several such, which is on or near a site of its own, 2.8 Å from the nearest part of the defect", "neighbours_in_r²SCAN": "1 Cl at 2.75 Å and 3 Te at 2.80 to 2.82 Å", "Bader_charge_in_r²SCAN_e": 0.69, "against": "the line of Cd in the perfect crystal", "shift_eV": {"r²SCAN": 0.28, "HSE06": 0.31, "PBEsol": 0.25}, "agreement_between_methods": "The three methods agree on the sign. They span 0.06 eV, or 21% of their mean size.", "parts_in_r²SCAN_eV": {"initial_state": 0.18, "screening": 0.1}, "alignment_and_images_included_in_r²SCAN_eV": 0.0, "reference_sites_in_r²SCAN": [{"neighbours": "4 Te at 2.84 Å", "Bader_charge_e": 0.6}]}], "structure_in_r²SCAN": {"shape": "One Cl lies between the sites, with 3 Cd at 2.75 to 2.76 Å and 1 In at 3.31 Å. One In lies 0.65 Å from a 4-fold site of Cd, with 3 Te at 3.10 Å and 1 Cl at 3.31 Å. A 4-fold site of Te is empty, 1.12 Å from the Cl and 2.19 Å from the In. Those two atoms are 3.31 Å apart.", "largest_force_eV_per_Å": 0.02, "triplet_above_the_closed_shell_at_this_structure_and_k_point_eV": 1.35, "nearest_and_most_shifted_atoms": {"columns": "atom, x, y and z (Å from the defect's middle), Bader charge (e), and initial-state shift (eV; Cd 3d, Cl 2p, In 3d and Te 3d) from its own site in the perfect crystal, or for one of the defect's own atoms from its reference", "rows": ["Cl1 0.853 0.857 0.850 -0.70 -0.55", "In2 -1.057 -1.064 -1.054 +0.49 -1.62", "Cd3 1.972 -1.395 1.971 +0.69 +0.18", "Cd4 1.976 1.979 -1.402 +0.69 +0.18", "Cd5 -1.400 1.978 1.973 +0.69 +0.18", "Te6 -3.094 -3.088 0.109 -0.62 -0.24", "Te7 0.109 -3.086 -3.092 -0.62 -0.24", "Te8 -3.085 0.108 -3.086 -0.62 -0.24", "Te9 3.572 3.573 0.257 -0.58 +0.05", "Te10 0.257 3.572 3.571 -0.58 +0.05", "Te11 3.572 0.257 3.571 -0.58 +0.05", "Cd12 1.865 5.176 1.864 +0.60 +0.05", "Cd13 5.173 1.867 1.865 +0.60 +0.04", "Cd14 1.866 1.866 5.172 +0.60 +0.04", "Te15 0.178 -3.029 3.413 -0.60 +0.10", "Te16 -3.032 0.181 3.413 -0.60 +0.10", "Te17 3.415 0.182 -3.033 -0.60 +0.10"]}, "references": {"Cl_Te(+1)": "One Cl lies on a 4-fold site of Te, with 4 Cd at 2.91 to 2.95 Å.", "In_Cd(+1)": "One In lies on a 4-fold site of Cd, with 4 Te at 2.83 Å."}, "primitive_cell_Å": ["3.2787 -3.2787 0.0000", "-3.2787 0.0000 -3.2787", "3.2787 3.2787 0.0000"], "supercell_matrix": [[-3, -6, -3], [-3, 0, 3], [-3, 0, -3]], "nearest_image_Å": 19.7}, "run_times": ["r²SCAN relaxation in VASP, with core levels and a triplet's single point, 3 runs (216 atoms): 1,960 to 4,072 s each on 16 vCPUs (AMD EPYC, Intel Xeon).", "r²SCAN relaxation of the perfect cell in VASP, with core levels (216 atoms): 1,719 s on 16 vCPUs (AMD EPYC).", "r²SCAN single point in VASP, and its Bader charges in critic2, 4 runs (216 atoms): 1,283 to 2,111 s each on 16 vCPUs (AMD EPYC, Intel Xeon).", "r²SCAN single points without a core hole and with each, in VASP, from a semilocal warm-up, 5 runs (216 atoms): 1,744 to 5,502 s each on 16 vCPUs (AMD EPYC, Intel Xeon).", "HSE06 single point without a core hole, in VASP, from a semilocal warm-up, 4 runs (216 atoms): 5,432 to 8,183 s each on 16 vCPUs (AMD EPYC, Intel Xeon).", "HSE06 single point with a core hole, in VASP, from a semilocal warm-up, 7 runs (216 atoms): 4,794 to 9,058 s each on 16 vCPUs (AMD EPYC, Intel Xeon).", "PBEsol single points without a core hole and with each, in VASP, from a semilocal warm-up, 5 runs (216 atoms): 1,020 to 3,949 s each on 16 vCPUs (AMD EPYC, Intel Xeon).", "PBEsol single point without a core hole, in VASP, from a semilocal warm-up (216 atoms): 646 s on 16 vCPUs (Intel Xeon)."]}